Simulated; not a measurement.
{"formula": "La2FeSi", "space_group": "R3m", "property": "one free layer's structure and bands, and the energy to peel it off the crystal", "method": {"name": "r²SCAN+rVV10", "program": "dft", "known_error": "Layers with moments or a Hubbard U are all but untested against measurement, and in our tests of r²SCAN+rVV10 on others its exfoliation energies lay within the wide scatter of measurements for three crystals and 35% under the one measurement for a fourth, and of gapless layers only graphene has been compared, whose work function it put 0.3 eV too low."}, "notes": ["The layer's values leave out spin–orbit coupling.", "The free layer keeps the order of spins that it has within the crystal, though the crystal as a whole is antiferromagnetic, and no other was tried.", "r²SCAN can give a metal moments that the real one lacks, so the layer's may be false, and so may the bands that it has with them.", "The layer was relaxed with about 14 Å of vacuum between its images, keeping its symmetry, and wasn't tested for distortions or unstable vibrations. Its cell is converged to about 0.3% by its stress, with any steps made between relaxations in fixed cells.", "The space group and the ground state are the bulk crystal's, as are the sizes of the errors in the later notes, though their warnings about the method hold for the layer too.", "The remaining notes are on the crystal's structure and ground state.", "r²SCAN puts the magnetic metals Cr, Fe and Co too low in energy beside many of their compounds, so one that has been made can seem unstable, most of all where that element is among its competing phases.", "r²SCAN+rVV10 can give a metal moments that are too large, or that the real one lacks, and can choose the wrong order."], "caution": "Some of these results are doubtful; see the notes after them.", "values": {"exfoliation_energy_meV_per_Å2": 65.6, "exfoliation_energy_meV_per_atom": 242, "layer_band_gap_eV": 0.0, "layer_states_at_fermi_level_per_eV_per_atom": 0.81, "layer_work_function_eV": 3.08, "layer_magnetic_order": "ferromagnetic", "layer_net_moment_μB_per_formula_unit": 0.75, "layer_thickness_between_outermost_nuclei_Å": 3.7, "layer_strain_when_freed_percent": 0.8, "layer_spacing_in_the_crystal_Å": 7.66, "shortest_contact_between_layers_Å": 4.35}, "structure": {"free_layer": {"layer_group_in_its_standard_setting": "p-6m2", "cell": {"a": 4.158, "b": 4.158, "gamma": 120.0}, "columns": ["element", "x", "y", "height_Å", "moment_within_its_sphere_μB"], "atoms": [["La", 0.0, 0.0, -1.851, 0.23], ["La", 0.0, 0.0, 1.851, 0.23], ["Fe", 0.6667, 0.3333, 0.0, -1.98], ["Si", 0.3333, 0.6667, 0.0, -0.01]], "relaxed_in": "r²SCAN+rVV10"}, "bulk_crystal": {"cell": {"a": 4.127, "c": 22.972}, "sites": [["La", "3a", 0, 0, 0], ["La", "3a", 0, 0, 0.1748], ["Fe", "3a", 0, 0, 0.4195], ["Si", "3a", 0, 0, 0.7553]], "relaxed_in": "r²SCAN+rVV10", "starting_structure": "a calculated one from the Alexandria database"}}, "ground_state": {"method": "r²SCAN+rVV10", "program": "dft", "energy_above_hull_meV_per_atom": 169, "magnetic_order": "antiferromagnetic"}, "notes_on_the_results": {"notes": ["Those differ slightly, which adds to the error of any difference between the runs, and can by itself fail a check.", "The shortest contact between the crystal's layers is La–La, which may be partly a chemical bond, unlike those in the van der Waals crystals of our tests."]}, "run_times": {"this_property": ["r²SCAN+rVV10 single point, 2 runs (8 atoms, 980 k-points, spin-polarised): 2.1 to 3.8 min each on 16 vCPUs (AMD EPYC).", "r²SCAN+rVV10 single point, 2 runs (4 atoms, spin-polarised, cell with vacuum): 72 s (169 k-points) and 87 s (196 k-points) on 4 vCPUs (AMD EPYC).", "r²SCAN+rVV10 relaxation in a fixed cell, 5 runs (4 atoms, 196 k-points, spin-polarised, cell with vacuum): from 72 s (4 steps) to 2.3 min (5 steps) on 16 vCPUs (AMD EPYC), summing to 8.7 min.", "r²SCAN+rVV10 single point with band energies (4 atoms, 169 k-points, bands at 96 k-points, spin-polarised, cell with vacuum): 40 s on 16 vCPUs (AMD EPYC).", "Together these used 4.2 vCPU-hours."]}}